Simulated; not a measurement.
{"formula": "La2MgIn8", "space_group": "P4/mmm", "property": "orbital make-up of the electronic states", "method": {"name": "r²SCAN, with Löwdin's projections of the states", "program": "our DFT code", "known_error": "In our tests on 61 crystals, our DFT code and VASP agreed within 0.05 eV on a centre and 1 point on a share nine times in ten, but another choice of orbitals often changes a share by 10 to 60% of itself, and typically moves a centre by 0.1 eV, or by 0.3 for an early metal's d and 0.7 for a metal's p."}, "notes": ["Our DFT code projects the states on free atoms' orbitals, made orthogonal by Löwdin's method, and our own script averages over energy, so counts and shares are approximate.", "A shell's centre is the mean energy of the middle 80% of its filled states, over all its element's atoms, and its marks are the means around their 10% and 90% points. Its count includes its share of the bonds, so a formally empty shell has one too.", "Energies are from the Fermi level, and states are counted down to −12 eV, or −17 for La 5d, In 5s and In 5p. A shell may have gaps between its marks, so its centre is a mean and needn't be a level. Weight in a distant band can pull a mark far out, and the centre too.", "Densities of states are of both spins, and are converged to about 5%, except beside narrow peaks and in dips. Those at the Fermi level are averaged over about 0.1 eV, so beside a steep edge they take in its tail.", "The rest of the states lies in shells that aren't named, such as most elements' outer s, or in no orbital, as between the atoms. Most metals' empty p shells aren't projected on, so their neighbours' counts and shares take in part of that weight.", "The d shell of La is wide enough to take in part of the neighbours' states, so its weight in the filled states and at the Fermi level can be too high.", "The f shell of La is empty in the free atom, so its count is mixed in from other states, and its weight in the filled states and at the Fermi level depends much on the projection.", "These states are calculated without spin–orbit coupling, which would split In 5p."], "values": {"filled_shells": {"La 5d": {"electrons_per_atom": 2.5, "centre_eV": -2.23, "lower_mark_eV": -5.7, "upper_mark_eV": -0.4}, "La 4f": {"electrons_per_atom": 0.1, "centre_eV": -1.13, "lower_mark_eV": -3.7, "upper_mark_eV": -0.1}, "In 5s": {"electrons_per_atom": 1.2, "centre_eV": -5.19, "lower_mark_eV": -7.7, "upper_mark_eV": -2.0}, "In 5p": {"electrons_per_atom": 1.9, "centre_eV": -2.6, "lower_mark_eV": -6.5, "upper_mark_eV": -0.6}}, "states_at_the_fermi_level_per_eV_per_atom": 0.42, "mean_states_per_eV_per_atom_in_ranges_from_the_fermi_level": {"−1.5 to 0 eV": 0.53, "−0.3 to 0 eV": 0.41, "0 to 0.3 eV": 0.4, "0 to 1.5 eV": 0.55}, "shares_at_the_fermi_level_percent": {"In 5p": 54, "La 5d": 23, "In 5s": 14, "La 4f": 5, "the rest": 4}, "states_at_the_fermi_level_per_eV_per_atom_of_its_element": {"La 5d": 0.52, "La 4f": 0.12, "In 5s": 0.081, "In 5p": 0.31}}, "structure": {"cell": {"a": 4.893, "c": 12.397}, "sites": [["La", "2g", 0, 0, 0.3113], ["Mg", "1a", 0, 0, 0], ["In", "2e", 0, 0.5, 0.5], ["In", "2h", 0.5, 0.5, 0.3111], ["In", "4i", 0, 0.5, 0.1289]], "relaxed_in": "r²SCAN", "starting_structure": "a calculated one from the Alexandria database"}, "ground_state": {"method": "r²SCAN", "program": "our DFT code", "energy_above_hull_meV_per_atom": 25, "magnetic_order": "none"}, "notes_on_the_results": {"notes": ["Within 1.5 eV of the Fermi level the density of states, per eV and atom and averaged over about 0.1 eV, is highest (0.86) at −1.45 eV. It stays above half of that from −2.12 to −0.28 eV, which reaches beyond those 1.5 eV. Within 1.5 eV of the Fermi level it is lowest (0.37) at +0.15 eV."]}, "run_times": {"this_property": ["Our DFT code, r²SCAN single point with density of states (11 atoms, 147 k-points, 1,176-point k-mesh for the density of states): 24 s on 16 vCPUs (AMD EPYC)."]}}